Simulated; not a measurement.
{"material": "amorphous In₁₂Te₈₈", "family": "selector and phase-change alloys", "design": {"base": "Te", "second": "In", "second_percent": 12, "third": null, "third_percent": 0, "fourth": null, "fourth_percent": 0}, "nominal_atomic_percent": {"In": 12.0, "Te": 88.0}, "method": "One cell of this glass, which learned potentials quenched from the melt and DFT then relaxed. One cell's values scatter about the glass's. The melts were cooled under a load, which was chosen to bring six trial glasses near their measured densities. So fast a quench leaves more disorder than a real glass has, and the composition may really crystallise or unmix. VASP then calculated the cells in r²SCAN+rVV10 at one k-point, without spin. A cell counts as relaxed if no force is over 0.15 eV/Å. A learned potential proposes how the ions follow a strain or a field, and directions in which it slides are pinned. That can leave one cell's modulus a fifth too high. The moduli are Voigt's averages, an upper bound. Neighbours are counted within 0.4 Å of the sum of their covalent radii but not across four-membered rings, and their means are over the atoms. The mean bond length averages each kind of bond's median. The formation energy is from the elements' crystals and molecules, whose runs had their own cutoff and k-meshes, with no correction. The electrons' responses are plain r²SCAN's. The spectrum is of independent electrons on a finer mesh, with the empty bands raised by HSE06's shift. Tauc's line is fitted where α is 100,000 to 400,000 per cm. The index is at 1550 nm, from that spectrum alone. The index leaves out the defects' absorption, below the Tauc gap or under 0.25 eV in r²SCAN. A nearly gapless cell's index can be a fifth from the others'.", "check_against_measurements": {"summary": "Against measurements on chalcogenide films and glasses, this method's mean error, and its root-mean-square error in a change, were: density 3% low and 4% (32 cases, and 1 with no value); Young's modulus 14% low and 20% (32 cases); index 7% high and 11% (18 cases); dielectric constant κ 4% high and 24% (8 cases, and 2 with no value); Tauc gap 22% low and 29% (27 cases). Over amorphous materials of all sorts, they were 1% high and 2% for 50 bond lengths, and 1% high and 13% for 53 coordination numbers. Between like materials the Tauc gap did no better than predicting no change. There were too few cases to judge dielectric constant κ. No formation energy or thermal conductivity was compared.", "properties": {"density": {"bar": "met", "least_change_taken_as_resolved": "10%"}, "Young's modulus": {"bar": "missed, with an error in a change of 20%, against a bar of 13% and 44% for predicting no change", "least_change_taken_as_resolved": "22%"}, "refractive index": {"bar": "missed, with an error in a change of 11%, against a bar of 3.5% and 22% for predicting no change", "least_change_taken_as_resolved": "13%"}, "mean bond length": {"bar": "missed, with an error in a change of 2.7% among films, against a bar of 2% and 22% for predicting no change", "least_change_taken_as_resolved": "4%"}, "mean coordination number": {"bar": "missed, with an error in a change of 13% (15% among films), against a bar of 10% and 69% for predicting no change", "least_change_taken_as_resolved": "17%"}}, "failed": {"Tauc gap, between like materials": "an error in a change of 29%, against a bar of 9% and 24% for predicting no change"}}, "atoms_in_the_cell": {"In": 12, "Te": 88}, "density_g_per_cm3": 5.772, "youngs_modulus_gpa": 18.874, "mean_coordination": 2.64, "mean_bond_length_angstrom": 2.859, "formation_energy_ev_per_atom": -0.006, "bulk_modulus_gpa": 15.221, "shear_modulus_gpa": 7.297, "failures": [], "structure_from_the_learned_potential": {"cubic_cell_side_angstrom": 15.15, "positions_angstrom": {"In": [[3.506, 8.805, 9.479], [5.011, 5.275, 7.736], [10.149, 9.08, 0.759], [7.646, 2.336, 9.484], [3.794, 1.224, 8.379], [7.884, 0.333, 5.55], [12.8, 1.105, 1.385], [11.664, 3.639, 12.877], [12.514, 7.451, 3.584], [6.328, 12.784, 8.511], [9.177, 15.058, 14.456], [0.697, 0.778, 3.153]], "Te": [[5.8, 7.807, 5.929], [8.997, 2.537, 11.943], [3.332, 9.443, 6.762], [14.727, 2.236, 14.546], [8.906, 10.525, 13.894], [8.23, 14.975, 8.359], [6.727, 14.646, 11.564], [0.575, 10.584, 6.944], [10.564, 2.322, 0.117], [3.314, 13.583, 11.705], [5.939, 3.371, 15.129], [0.238, 11.121, 9.719], [12.103, 10.737, 12.947], [10.782, 14.407, 2.935], [12.098, 9.243, 10.098], [1.204, 10.605, 3.549], [15.032, 13.852, 9.343], [0.922, 7.991, 10.383], [11.969, 1.48, 9.183], [3.082, 13.109, 2.425], [4.181, 5.597, 15.125], [5.807, 11.659, 14.693], [0.986, 4.135, 12.265], [9.671, 7.938, 10.37], [13.806, 5.548, 12.682], [10.226, 6.332, 13.042], [1.567, 7.382, 0.893], [6.744, 10.998, 10.589], [8.895, 9.225, 7.823], [5.41, 8.944, 0.258], [12.006, 13.079, 6.584], [6.033, 11.638, 5.963], [4.118, 10.646, 11.529], [6.314, 15.076, 14.266], [13.053, 11.721, 2.899], [8.405, 12.686, 4.928], [3.925, 10.091, 3.048], [10.591, 2.036, 6.167], [13.408, 1.53, 11.779], [10.936, 9.803, 3.445], [8.542, 1.077, 2.8], [9.611, 14.281, 11.795], [1.094, 9.018, 12.97], [5.011, 3.185, 9.94], [15.019, 6.687, 4.519], [0.154, 5.184, 1.919], [6.531, 3.664, 5.985], [9.299, 11.747, 8.726], [2.997, 1.236, 12.381], [10.068, 3.617, 3.95], [5.494, 14.609, 2.338], [10.309, 12.856, 0.64], [13.802, 2.73, 3.447], [14.57, 7.909, 7.194], [11.58, 4.412, 9.229], [9.252, 6.422, 1.267], [2.497, 5.77, 6.6], [2.829, 1.725, 1.6], [8.495, 7.135, 3.887], [5.034, 1.044, 5.744], [1.969, 3.174, 5.85], [10.784, 6.053, 5.444], [4.387, 6.349, 12.476], [14.829, 9.487, 1.438], [1.051, 2.167, 8.441], [14.543, 14.0, 1.49], [14.882, 11.459, 12.8], [1.228, 0.023, 14.238], [5.836, 7.232, 9.551], [11.837, 8.927, 7.205], [12.571, 8.356, 14.573], [3.491, 13.587, 8.852], [3.352, 4.01, 3.084], [3.499, 13.545, 5.592], [7.865, 5.08, 12.362], [8.926, 4.28, 7.886], [4.449, 7.388, 3.559], [0.982, 14.902, 5.733], [7.048, 12.323, 2.303], [3.044, 12.349, 14.848], [13.225, 4.966, 7.0], [12.312, 5.826, 1.287], [12.533, 14.255, 12.782], [6.229, 3.702, 2.724], [12.92, 0.332, 5.588], [12.292, 13.547, 9.352], [1.412, 4.747, 9.566], [6.592, 8.105, 13.028]]}}, "structure_relaxed_by_dft": {"cubic_cell_side_angstrom": 15.364, "positions_angstrom": {"In": [[3.394, 9.063, 9.863], [5.051, 5.517, 7.894], [10.551, 9.26, 0.698], [7.671, 2.383, 9.551], [3.822, 1.368, 8.234], [8.178, 0.274, 5.696], [12.985, 0.995, 1.258], [12.082, 3.701, 13.302], [12.562, 7.474, 3.616], [6.425, 12.987, 8.485], [9.059, 15.34, 14.698], [0.744, 0.929, 3.164]], "Te": [[6.128, 7.953, 6.416], [8.853, 2.366, 12.093], [3.409, 9.758, 7.149], [14.99, 2.202, 14.716], [9.152, 10.62, 14.057], [8.321, 15.189, 8.537], [6.665, 14.443, 11.773], [0.67, 10.577, 7.153], [10.652, 2.312, 0.111], [3.022, 14.011, 11.587], [6.256, 3.361, 15.296], [0.209, 11.29, 9.827], [12.762, 11.143, 13.506], [11.211, 14.355, 2.963], [12.113, 9.333, 10.319], [1.326, 10.709, 3.671], [15.108, 14.016, 9.554], [0.857, 8.086, 10.666], [12.086, 1.647, 9.327], [3.139, 13.028, 2.571], [4.043, 4.477, 14.04], [5.873, 11.706, 15.121], [0.858, 3.856, 12.158], [9.75, 7.826, 10.455], [14.238, 5.608, 13.113], [10.433, 6.04, 13.094], [1.574, 7.42, 0.967], [6.521, 11.667, 11.084], [8.605, 9.197, 8.252], [5.943, 8.951, 0.544], [11.937, 13.342, 6.698], [6.047, 11.86, 5.942], [3.918, 10.916, 11.982], [6.168, 14.897, 14.575], [13.294, 11.995, 2.81], [8.523, 12.829, 5.039], [4.049, 9.954, 3.366], [10.699, 2.19, 6.303], [13.511, 1.59, 11.885], [11.192, 10.003, 3.403], [8.907, 1.012, 2.967], [9.804, 14.441, 12.104], [1.124, 9.119, 13.219], [5.001, 3.255, 9.931], [15.046, 6.521, 4.502], [0.018, 5.271, 1.922], [6.655, 4.002, 6.018], [9.199, 11.791, 8.846], [2.932, 1.308, 12.378], [10.053, 3.553, 3.946], [5.53, 14.804, 2.301], [10.406, 13.153, 0.54], [13.869, 2.66, 3.41], [14.527, 7.555, 7.431], [11.717, 4.518, 9.456], [9.517, 6.597, 1.01], [2.51, 6.024, 6.707], [2.932, 1.817, 1.549], [8.583, 7.264, 3.638], [5.368, 1.307, 5.725], [2.291, 3.51, 5.581], [10.626, 6.251, 5.331], [4.564, 6.931, 12.907], [15.174, 9.536, 1.483], [1.101, 2.31, 8.099], [14.946, 14.243, 1.5], [0.084, 11.713, 13.078], [1.361, 0.014, 14.478], [5.628, 7.29, 10.2], [12.375, 9.271, 7.593], [13.009, 8.589, 14.742], [3.552, 13.924, 8.726], [3.439, 4.271, 2.843], [3.685, 14.043, 5.616], [7.985, 5.034, 12.292], [8.9, 4.33, 7.901], [4.737, 7.371, 4.04], [1.068, 15.229, 5.752], [7.133, 12.486, 2.388], [3.097, 12.059, 15.298], [13.187, 5.024, 7.079], [12.4, 5.892, 1.275], [12.45, 14.704, 13.253], [6.26, 4.412, 2.458], [12.877, 0.345, 5.461], [12.371, 13.823, 9.371], [1.407, 4.757, 9.527], [7.348, 8.529, 13.527]]}}, "run_times": ["melt and quench on a learned NEP in LAMMPS, and an anneal on PET-MAD-S 1.6, 6 runs (100 atoms): 695 to 1,395 s each on 4 vCPUs (AMD EPYC, Intel Xeon).", "r²SCAN+rVV10 relaxation in VASP, 6 runs (100 atoms): 881 to 3,754 s each on 16 vCPUs (AMD EPYC).", "r²SCAN response to a field in VASP, 3 runs (100 atoms): 2,942 to 8,760 s each on 16 vCPUs (AMD EPYC, Intel Xeon).", "r²SCAN+rVV10 elastic constants in VASP, 6 runs (100 atoms): 1,144 to 2,511 s each on 16 vCPUs (AMD EPYC, Intel Xeon).", "HSE06 levels in VASP, 4 runs (100 atoms): 203 to 302 s each on 16 vCPUs (AMD EPYC).", "r²SCAN optical spectrum in VASP, 4 runs (100 atoms): 739 to 1,062 s each on 16 vCPUs (AMD EPYC).", "r²SCAN+rVV10 force constants in VASP, 2 runs (100 atoms): 754 to 882 s each on 16 vCPUs (AMD EPYC).", "r²SCAN response to a field in VASP, with no result: 171 s on 16 vCPUs (AMD EPYC)."]}